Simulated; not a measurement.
{"material": "amorphous Si₆₉Mg₁₉B₁₂ oxide", "family": "silicate glasses and oxynitrides", "design": {"base": "Si", "second": "Mg", "second_percent": 19, "third": "B", "third_percent": 12, "fourth": null, "fourth_percent": 0, "nitrogen": 0}, "nominal_atomic_percent": {"B": 4.36, "Mg": 6.91, "O": 63.64, "Si": 25.09}, "method": "One cell of this glass, which learned potentials quenched from the melt and DFT then relaxed. One cell's values scatter about the glass's. Springs kept the hot anions from pairing. So fast a quench leaves more disorder than a real glass has, and the composition may really crystallise or unmix. VASP then calculated the cells in r²SCAN+rVV10 at one k-point, without spin. A cell counts as relaxed if no force is over 0.15 eV/Å. A learned potential proposes how the ions follow a strain or a field, and directions in which it slides are pinned. That can leave one cell's modulus a fifth too high. The moduli are Voigt's averages, an upper bound. Neighbours are counted within 1.32 times the cation's usual distance to its three nearest anions, and their means are over the cations. The mean bond length averages each kind of bond's median. The formation energy is from the elements' crystals and molecules, whose runs had their own cutoff and k-meshes, with no correction. The electrons' responses are plain r²SCAN's. The spectrum is of independent electrons on a finer mesh, with the empty bands raised by HSE06's shift. Tauc's line is fitted where α is 30,000 to 200,000 per cm, and no gap is given where it ends well below the cells' lowest transitions. The index is at 633 nm, from ε∞ in a finite field, with that spectrum's dispersion.", "check_against_measurements": {"summary": "Against measurements on dense films and bulk glasses of oxides and oxynitrides, this method's mean error, and its root-mean-square error in a change, were: density 1% low and 5% (45 cases); Young's modulus 18% low and 21% (29 cases); index 1% high and 3% (34 cases); dielectric constant κ 3% low and 37% (76 cases); Tauc gap 13% low and 23% (31 cases, and 1 with no value). Over amorphous materials of all sorts, they were 1% high and 2% for 50 bond lengths, and 1% high and 13% for 53 coordination numbers. No formation energy or thermal conductivity was compared.", "properties": {"density": {"bar": "met", "least_change_taken_as_resolved": "12%"}, "Young's modulus": {"bar": "missed, with an error in a change of 21% (23% among films), against a bar of 11% and 64% for predicting no change", "least_change_taken_as_resolved": "26%"}, "refractive index": {"bar": "missed, with an error in a change of 4.1% among films, against a bar of 3.5% and 19% for predicting no change", "least_change_taken_as_resolved": "7%"}, "dielectric constant κ": {"bar": "missed, with an error in a change of 37% (45% among films), against a bar of 15% and 90% for predicting no change", "least_change_taken_as_resolved": "57%"}, "Tauc gap": {"bar": "missed, with an error in a change of 23%, against a bar of 9% and 39% for predicting no change", "least_change_taken_as_resolved": "26%"}, "mean bond length": {"bar": "missed, with an error in a change of 2.7% among films, against a bar of 2% and 22% for predicting no change", "least_change_taken_as_resolved": "4%"}, "mean coordination number": {"bar": "missed, with an error in a change of 13% (15% among films), against a bar of 10% and 69% for predicting no change", "least_change_taken_as_resolved": "17%"}}}, "atoms_in_the_cell": {"B": 4, "Mg": 7, "O": 63, "Si": 25}, "density_g_per_cm3": 2.403, "youngs_modulus_gpa": 70.191, "mean_coordination": 4.083, "mean_bond_length_angstrom": 1.704, "formation_energy_ev_per_atom": -2.89, "static_dielectric_constant": 5.004, "refractive_index": 1.519, "tauc_gap_ev": 6.793, "bulk_modulus_gpa": 44.378, "shear_modulus_gpa": 28.386, "electronic_dielectric_constant": 2.282, "hse06_gap_between_levels_at_gamma_ev": 6.062, "failures": [], "structure_from_the_learned_potential": {"cubic_cell_side_angstrom": 11.028, "positions_angstrom": {"B": [[9.705, 3.123, 3.779], [4.213, 0.633, 4.725], [10.648, 4.022, 2.353], [5.259, 10.334, 9.473]], "Mg": [[8.022, 9.841, 5.3], [9.966, 10.106, 2.922], [2.248, 3.188, 3.065], [9.053, 3.666, 0.495], [6.837, 4.426, 8.896], [3.543, 5.714, 3.754], [8.669, 2.162, 6.908]], "O": [[5.037, 2.349, 1.489], [10.573, 6.742, 2.873], [5.89, 0.501, 9.334], [3.49, 5.596, 5.9], [2.046, 2.451, 1.309], [5.441, 6.32, 3.136], [9.887, 6.264, 5.366], [1.984, 1.447, 7.871], [2.064, 7.423, 3.614], [7.788, 9.45, 0.852], [0.885, 4.782, 5.741], [5.894, 6.437, 5.676], [9.535, 3.577, 5.126], [0.872, 9.857, 3.27], [2.435, 5.458, 10.404], [7.111, 2.617, 8.037], [6.482, 2.178, 3.698], [5.421, 5.232, 7.946], [3.309, 7.9, 10.146], [5.58, 3.085, 9.976], [8.001, 10.734, 3.407], [9.334, 4.164, 2.666], [8.842, 0.332, 10.085], [10.183, 10.289, 0.694], [5.97, 4.776, 0.885], [7.936, 6.617, 3.779], [3.85, 1.479, 3.71], [10.591, 8.193, 7.445], [0.033, 4.276, 1.059], [5.354, 10.909, 4.53], [7.909, 0.904, 5.631], [2.808, 3.066, 5.985], [9.429, 8.702, 4.268], [9.07, 8.801, 9.587], [10.505, 2.009, 0.417], [0.485, 0.381, 9.63], [3.52, 9.359, 3.923], [9.733, 4.543, 7.377], [3.894, 6.448, 1.242], [1.946, 8.81, 8.188], [0.337, 10.635, 7.081], [0.169, 3.218, 3.324], [2.192, 4.732, 7.988], [9.155, 1.899, 3.494], [4.208, 3.886, 3.43], [4.512, 2.113, 7.767], [5.632, 9.483, 10.471], [5.369, 9.58, 2.059], [8.07, 9.019, 7.046], [6.204, 8.57, 4.314], [8.689, 6.691, 8.302], [4.259, 9.922, 8.65], [6.318, 7.378, 0.875], [3.528, 0.567, 5.889], [0.041, 5.685, 9.294], [8.638, 4.606, 9.801], [1.099, 3.321, 9.906], [10.33, 1.905, 7.766], [4.191, 7.533, 7.56], [1.542, 8.816, 5.653], [1.848, 5.158, 2.84], [7.53, 2.642, 0.678], [1.442, 7.186, 1.062]], "Si": [[3.446, 8.504, 8.628], [2.321, 4.542, 6.417], [5.092, 9.578, 3.651], [1.404, 4.811, 9.374], [5.006, 2.527, 3.102], [0.876, 2.943, 0.429], [5.801, 1.996, 8.721], [9.055, 8.267, 8.008], [2.738, 6.814, 0.161], [5.459, 6.164, 1.473], [6.063, 3.139, 0.53], [1.144, 6.578, 2.559], [6.243, 8.999, 0.832], [0.463, 0.902, 8.053], [6.455, 6.959, 4.274], [10.346, 0.589, 10.694], [4.803, 6.186, 6.878], [1.91, 9.007, 4.085], [8.843, 9.854, 10.752], [9.56, 5.412, 8.753], [9.487, 7.13, 4.064], [7.792, 1.181, 4.033], [0.831, 9.109, 7.06], [10.29, 4.803, 5.882], [3.202, 1.774, 6.919]]}}, "structure_relaxed_by_dft": {"cubic_cell_side_angstrom": 10.994, "positions_angstrom": {"B": [[9.684, 3.095, 3.775], [4.193, 0.636, 4.706], [10.625, 4.007, 2.357], [5.256, 10.316, 9.427]], "Mg": [[7.995, 9.825, 5.301], [9.926, 10.095, 2.916], [2.244, 3.147, 3.081], [9.016, 3.666, 0.526], [6.823, 4.435, 8.872], [3.516, 5.715, 3.716], [8.64, 2.165, 6.882]], "O": [[5.016, 2.324, 1.48], [10.533, 6.74, 2.865], [5.893, 0.512, 9.276], [3.483, 5.594, 5.866], [2.048, 2.432, 1.314], [5.423, 6.307, 3.132], [9.83, 6.245, 5.359], [1.976, 1.449, 7.847], [2.067, 7.412, 3.573], [7.78, 9.397, 0.869], [0.879, 4.785, 5.703], [5.906, 6.405, 5.676], [9.506, 3.55, 5.124], [0.864, 9.864, 3.274], [2.453, 5.428, 10.371], [7.095, 2.642, 7.992], [6.461, 2.193, 3.697], [5.381, 5.207, 7.934], [3.318, 7.878, 10.116], [5.561, 3.079, 9.942], [7.951, 10.692, 3.386], [9.306, 4.151, 2.663], [8.813, 0.311, 10.065], [10.173, 10.242, 0.704], [5.958, 4.749, 0.891], [7.914, 6.615, 3.745], [3.825, 1.492, 3.698], [10.547, 8.148, 7.417], [0.033, 4.258, 1.055], [5.346, 10.895, 4.504], [7.891, 0.9, 5.613], [2.79, 3.061, 5.945], [9.406, 8.699, 4.282], [9.062, 8.749, 9.568], [10.475, 1.995, 0.424], [0.486, 0.368, 9.599], [3.508, 9.351, 3.919], [9.722, 4.526, 7.373], [3.872, 6.427, 1.259], [1.928, 8.774, 8.174], [0.335, 10.595, 7.05], [0.175, 3.19, 3.324], [2.183, 4.722, 7.951], [9.133, 1.875, 3.475], [4.193, 3.897, 3.408], [4.499, 2.132, 7.726], [5.647, 9.465, 10.421], [5.348, 9.539, 2.046], [8.024, 8.985, 7.033], [6.175, 8.545, 4.316], [8.64, 6.653, 8.279], [4.242, 9.907, 8.617], [6.296, 7.345, 0.854], [3.508, 0.558, 5.869], [0.053, 5.686, 9.279], [8.62, 4.59, 9.799], [1.094, 3.304, 9.87], [10.292, 1.897, 7.747], [4.184, 7.525, 7.525], [1.532, 8.751, 5.632], [1.818, 5.133, 2.833], [7.514, 2.605, 0.676], [1.417, 7.162, 1.036]], "Si": [[3.437, 8.486, 8.6], [2.313, 4.542, 6.38], [5.079, 9.557, 3.64], [1.409, 4.795, 9.346], [4.989, 2.535, 3.089], [0.881, 2.926, 0.429], [5.79, 2.008, 8.677], [9.015, 8.227, 7.989], [2.732, 6.794, 0.158], [5.441, 6.138, 1.472], [6.048, 3.113, 0.526], [1.13, 6.56, 2.538], [6.228, 8.967, 0.819], [0.462, 0.893, 8.026], [6.439, 6.938, 4.268], [10.317, 0.579, 10.668], [4.789, 6.169, 6.856], [1.902, 8.989, 4.07], [8.832, 9.799, 10.734], [9.538, 5.394, 8.747], [9.456, 7.127, 4.058], [7.756, 1.175, 4.013], [0.822, 9.064, 7.037], [10.255, 4.791, 5.87], [3.189, 1.775, 6.89]]}}, "run_times": ["melt and quench on the learned potential PET-MAD-S 1.6 (with VASP's single points, to correct its pressure), 6 runs (99 to 102 atoms): 6,117 to 7,112 s each on 4 vCPUs (AMD EPYC).", "r²SCAN+rVV10 relaxation in VASP, 6 runs (99 to 102 atoms): 208 to 603 s each on 16 vCPUs (AMD EPYC, Intel Xeon).", "r²SCAN response to a field in VASP, 4 runs (99 to 102 atoms): 679 to 1,525 s each on 16 vCPUs (AMD EPYC, Intel Xeon).", "r²SCAN response to a field in VASP (again, by damped steps, as the Born charges had missed their sum rule), 3 runs (99 to 102 atoms): 935 to 2,017 s each on 16 vCPUs (AMD EPYC, Intel Xeon).", "r²SCAN+rVV10 force constants in VASP, 4 runs (99 to 102 atoms): 490 to 934 s each on 16 vCPUs (AMD EPYC).", "r²SCAN+rVV10 elastic constants in VASP, 6 runs (99 to 102 atoms): 599 to 950 s each on 16 vCPUs (AMD EPYC, Intel Xeon).", "HSE06 levels in VASP, 4 runs (99 to 102 atoms): 120 to 160 s each on 16 vCPUs (AMD EPYC, Intel Xeon).", "r²SCAN optical spectrum in VASP, 4 runs (99 to 102 atoms): 369 to 833 s each on 16 vCPUs (AMD EPYC, Intel Xeon)."]}